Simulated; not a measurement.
{"formula": "Au6GaGe", "space_group": "P-1", "property": "orbital make-up of the electronic states", "method": {"name": "r²SCAN, with Löwdin's projections of the states", "program": "our DFT code", "known_error": "In our tests on 61 crystals, our DFT code and VASP agreed within 0.05 eV on a centre and 1 point on a share nine times in ten, but another choice of orbitals often changes a share by 10 to 60% of itself, and typically moves a centre by 0.1 eV, or by 0.3 for an early metal's d and 0.7 for a metal's p."}, "notes": ["Our DFT code projects the states on free atoms' orbitals, made orthogonal by Löwdin's method, and our own script averages over energy, so counts and shares are approximate.", "A shell's centre is the mean energy of the middle 80% of its filled states, over all its element's atoms, and its marks are the means around their 10% and 90% points. Its count includes its share of the bonds, so a formally empty shell has one too.", "Energies are from the Fermi level, and states are counted down to −12 eV, or −17 for Ga 4s, Ga 4p, Ge 4s and Ge 4p. A shell may have gaps between its marks, so its centre is a mean and needn't be a level. Weight in a distant band can pull a mark far out, and the centre too.", "Densities of states are of both spins, and are converged to about 5%, except beside narrow peaks and in dips. Those at the Fermi level are averaged over about 0.1 eV, so beside a steep edge they take in its tail.", "The rest of the states lies in shells that aren't named, such as most elements' outer s, or in no orbital, as between the atoms. Most metals' empty p shells aren't projected on, so their neighbours' counts and shares take in part of that weight.", "These states are calculated without spin–orbit coupling, which would split Au 5d."], "structure": {"cell": {"a": 5.38, "b": 5.7, "c": 5.694, "alpha": 63.7, "beta": 73.48, "gamma": 75.02}, "sites": [["Au", "2i", 0.0076, 0.4983, 0.2494], ["Au", "2i", 0.2496, 0.96, 0.5383], ["Au", "2i", 0.5089, 0.247, -0.0001], ["Ga", "1a", 0, 0, 0], ["Ge", "1h", 0.5, 0.5, 0.5]], "relaxed_in": "r²SCAN", "starting_structure": "a calculated one from the Alexandria database"}, "values": {"filled_shells": {"Au 5d": {"electrons_per_atom": 9.7, "centre_eV": -4.65, "lower_mark_eV": -6.3, "upper_mark_eV": -2.9}, "Ga 4s": {"electrons_per_atom": 1.5, "centre_eV": -6.51, "lower_mark_eV": -8.8, "upper_mark_eV": -1.0}, "Ga 4p": {"electrons_per_atom": 2.3, "centre_eV": -4.23, "lower_mark_eV": -7.2, "upper_mark_eV": -0.8}, "Ge 4s": {"electrons_per_atom": 1.8, "centre_eV": -8.48, "lower_mark_eV": -10.7, "upper_mark_eV": -1.6}, "Ge 4p": {"electrons_per_atom": 2.8, "centre_eV": -4.24, "lower_mark_eV": -7.1, "upper_mark_eV": -0.7}}, "states_at_the_fermi_level_per_eV_per_atom": 0.32, "mean_states_per_eV_per_atom_in_ranges_from_the_fermi_level": {"−1.5 to 0 eV": 0.32, "−0.3 to 0 eV": 0.28, "0 to 0.3 eV": 0.36, "0 to 1.5 eV": 0.34}, "shares_at_the_fermi_level_percent": {"Au 5d": 23, "Ge 4p": 19, "Ga 4p": 13, "Ga 4s": 5, "Ge 4s": 3, "the rest": 36}, "states_at_the_fermi_level_per_eV_per_atom_of_its_element": {"Au 5d": 0.098, "Ga 4s": 0.14, "Ga 4p": 0.34, "Ge 4s": 0.086, "Ge 4p": 0.49}}, "ground_state": {"method": "r²SCAN", "program": "our DFT code", "energy_above_hull_meV_per_atom": 95, "magnetic_order": "none"}, "notes_on_the_results": {"notes": ["Within 1.5 eV of the Fermi level the density of states, per eV and atom and averaged over about 0.1 eV, is highest (0.37) at −1.10 eV. Within 1.5 eV of the Fermi level it is lowest (0.27) at −0.20 eV.", "The remaining notes are on the crystal's structure and ground state.", "Another structure of this formula, one from Alexandria in space group P-1 too but with its atoms arranged differently, lies 21 meV per atom below the crystal."]}, "run_times": {"this_property": ["Our DFT code, r²SCAN single point with density of states (8 atoms, 7×7×7 k-mesh, 13×13×13 k-mesh for the density of states): 1.8 min on 16 vCPUs (Intel Xeon)."]}}